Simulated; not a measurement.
{"material": "Pm-3m Ti₃AlN(100) on P-62m TaN(11-20)", "family": "joints between two conductors", "design": {"substrate": "TaN", "film": "Ti3AlN", "fit": 1}, "method": "One abrupt interface between two stoichiometric slabs in vacuum, at 0 K, with the film strained to the substrate. Indices are on the axes of each space group's standard setting. Each crystal was relaxed beforehand in r²SCAN+rVV10 in VASP. The learned potential PET-MAD ranked its faces and endings, and with D3 chose the arrangement, and but for magnetic metals and some other magnets set the film's thinning and inner displacements and each slab's far face, which DFT holds as they are. r²SCAN+rVV10 in our DFT code (PAW, 480 eV, dipole correction) relaxed up to 6 Å on each side of the interface, and the same atoms of each slab alone, for up to three pairs of endings. The values are those of the pair with the highest work of separation less the cost of its two cuts, which is the potential's less what the bare slabs gain in DFT. That pair's bare substrate is then looked up in a table, made once beforehand, of the slabs that this library's calculations relaxed for the same cut of that face. The lowest in the same cell and on the same k-mesh is taken, unless one on another mesh, or in a smaller cell that tiles this one, is clearly lower. Any with more paired anions is passed over. The table's slab is run as it stands, in this cell and on this k-mesh, and here it's 0.44 J/m² lower than the search's own. So the work of separation, the substrate's bare levels and the contact potential are that slab's. The bare film is the search's own, and may not be its lowest.", "check_against_measurements": {"summary": "The works were compared with published values for 30 pairs. The 6 pairs of solid elements, whose values rest on estimated surface energies, were 0.27 J/m² off (root mean square), but the 24 of a metal on a carbide, nitride or boride, mostly measured as liquid drops and then raised by 28% (the median by which the solid metals' calculated surface energies exceed their liquids' measured surface tensions), were 1.3 J/m² too high on average, and their differences hardly beat predicting none (1.15 against 1.26 J/m²). The work functions of 41 faces, nearly all of elements, were 0.31 eV off, and 0.11 eV too low on average. Works between other compounds, and the distance, are unchecked. About a fifth of the library was added after this comparison: most of its magnets, ordered alloys and semimetals, every crystal of over 24 atoms, and those with Pr, Nd or a noble gas.", "properties": {"work of separation": {"bar": "missed, with an error in a change of 1.18 J/m², against a bar of 0.45 and 1.44 for predicting no change", "least_change_taken_as_resolved": "1.45 J/m²"}, "contact potential": {"bar": "missed, with an error in a change of 0.41 eV, against a bar of 0.30 and 0.82 for predicting no change", "least_change_taken_as_resolved": "0.45 eV"}}}, "warnings": ["Nothing tests how far the two crystals would react in time, or whether this interface could be grown. Other faces, endings or oxygen contents can give very different values."], "caution": "Some of these results are doubtful; see the notes after them.", "substrate": {"formula": "TaN", "space_group": "P-62m", "lattice_lengths_A": [5.193, 5.193, 2.905], "face": "(11-20)", "cells_in_the_ending": 1, "outer_planes_before_relaxing": "N₂, N at 0.5 Å, Ta₃ at 1.0 Å, N₂ at 2.6 Å", "on_the_relaxed_bare_face": "each element's outermost atom lies at a depth of 0.0 Å for N and 0.6 Å for Ta", "bare_work_function_eV": 5.07}, "film": {"formula": "Ti3AlN", "space_group": "Pm-3m", "lattice_lengths_A": [4.11, 4.11, 4.11], "face": "(100)", "cells_in_the_ending": 1, "outer_planes_before_relaxing": "Ti₂N, TiAl at 2.1 Å", "on_the_relaxed_bare_face": "each element's outermost atom lies at a depth of 0.0 Å for N, 0.3 Å for Ti and 2.1 Å for Al", "note": "The lattice lengths are the unstrained crystal's, and the bare levels the strained film's.", "bare_work_function_eV": 3.83}, "fit": "3 cells of Ti₃AlN(100) on 2 of TaN(11-20), with [011] along [0001], in 52.3 Å² and 105 atoms; the film is strained by +3.2% and +0.0% in the plane and −1.4% along its normal", "values": {"work_of_separation_J_per_m2": null, "shortest_distance_across_A": 2.08, "contact_potential_eV": -1.24}, "standard_errors": {}, "definitions": {"work_of_separation_J_per_m2": "The energy to part the interface into two relaxed slabs, with the film still strained.", "shortest_distance_across_A": "The shortest distance between an atom of the substrate and one of the film.", "contact_potential_eV": "The film's work function less the substrate's, on the bare faces that join."}, "search": ["TaN ends, before relaxing and in one cell of its face, in N₂, N at 0.5 Å, Ta₃ at 1.0 Å, N₂ at 2.6 Å", "Ti₃AlN ends, before relaxing and in one cell of its face, in Ti₂N, TiAl at 2.1 Å"], "other_endings": ["with Ti₃AlN ending in TiAl, Ti₂N at 2.1 Å, the search's own cells rank 0.28 J/m² behind in the same DFT, and that pair was taken no further"], "bonding": "shortest distance across 2.08 Å (Ti–N, the film's atom first); contacts within 1.17 times their covalent radii and 0.7 Å of both atoms' shortest: Ti–N 23.0 per nm² at 2.08–2.25 Å, Ti–Ta 7.7 per nm² at 2.92 Å", "structure": {"cell_A": [[-5.81, 0.0, 0.0], [-2.905, -8.994, 0.0], [0.0, 0.0, 38.4]], "symbols": "Ta Ta Ta N N N Ta Ta Ta N N N Ta Ta Ta N N N Ta Ta Ta N N N Ta Ta Ta N N N Ta Ta Ta N N N Ta Ta Ta N N N Ta Ta Ta N N N Ta Ta Ta N N N Ta Ta Ta N N N Ti Al Ti Ti N Ti Al Ti Ti N Ti Al Ti Ti N Ti Al Ti Ti N Ti Al Ti Ti N Ti Al Ti Ti N Ti Al Ti Ti N Ti Al Ti Ti N Ti Al Ti Ti N", "substrate_atoms": 60, "positions_from_the_learned_potential_A": [[-5.81, -8.98, 7.47], [-4.36, -2.97, 7.82], [-4.36, -6.0, 7.83], [-5.81, -4.48, 7.73], [-5.81, -1.59, 8.66], [-5.81, -7.39, 8.67], [-5.81, -4.5, 10.1], [-4.36, -7.5, 10.27], [-4.36, -1.49, 10.27], [-5.81, -8.99, 10.83], [-5.81, -6.21, 11.21], [-5.81, -2.78, 11.21], [-5.81, -8.99, 12.83], [-4.36, -3.0, 12.83], [-4.36, -6.0, 12.83], [-5.81, -4.5, 13.38], [-5.81, -1.77, 13.85], [-5.81, -7.23, 13.85], [-5.81, -4.51, 15.41], [-4.36, -7.5, 15.43], [-4.36, -1.5, 15.43], [-2.91, -0.0, 16.02], [-5.81, -6.25, 16.42], [-5.81, -2.76, 16.42], [-2.9, -0.01, 18.06], [-4.36, -3.0, 18.01], [-4.36, -6.01, 18.01], [-5.81, -4.48, 18.8], [-5.81, -1.84, 19.03], [-5.81, -7.24, 18.98], [-2.9, -8.98, 7.47], [-1.45, -2.97, 7.82], [-7.26, -6.0, 7.83], [-2.9, -4.48, 7.73], [-2.91, -1.59, 8.66], [-2.9, -7.39, 8.67], [-2.9, -4.5, 10.1], [-7.26, -7.5, 10.27], [-1.45, -1.49, 10.27], [-8.71, -8.99, 10.83], [-2.9, -6.21, 11.21], [-2.9, -2.78, 11.21], [-2.9, -8.99, 12.83], [-1.45, -3.0, 12.83], [-7.26, -6.0, 12.83], [-2.9, -4.5, 13.38], [-2.9, -1.77, 13.85], [-2.9, -7.23, 13.85], [-2.9, -4.5, 15.41], [-7.26, -7.5, 15.43], [-1.45, -1.5, 15.43], [-5.81, -0.0, 16.06], [-2.91, -6.25, 16.42], [-2.91, -2.76, 16.42], [-5.81, -0.01, 18.11], [-1.45, -3.0, 18.01], [-7.27, -6.01, 18.01], [-2.91, -4.53, 18.8], [-2.91, -1.77, 18.97], [-2.91, -7.18, 19.03], [-5.82, -0.04, 30.93], [-2.91, -0.03, 30.85], [-7.27, -7.53, 28.93], [-4.36, -1.53, 28.93], [-5.82, -0.03, 28.96], [-5.81, -0.03, 26.93], [-2.91, -0.03, 26.92], [-7.27, -7.54, 24.92], [-4.37, -1.52, 24.92], [-5.82, -0.03, 24.87], [-5.81, -0.03, 22.82], [-2.91, -0.02, 22.76], [-7.25, -7.47, 20.47], [-4.34, -1.56, 20.48], [-0.0, -0.01, 20.91], [-2.91, -3.03, 30.93], [-5.81, -3.03, 30.85], [-1.46, -1.53, 28.93], [-7.27, -4.53, 28.93], [-2.91, -3.03, 28.96], [-2.91, -3.03, 26.93], [-5.81, -3.03, 26.92], [-1.45, -1.52, 24.92], [-7.27, -4.53, 24.9], [-2.91, -3.02, 24.93], [-2.91, -2.98, 22.91], [-5.81, -3.01, 22.8], [-1.47, -1.55, 20.48], [-7.26, -4.51, 20.51], [-2.9, -3.1, 21.06], [-5.82, -6.03, 30.93], [-2.91, -6.03, 30.85], [-4.36, -4.53, 28.93], [-4.36, -7.53, 28.93], [-5.82, -6.03, 28.96], [-5.81, -6.03, 26.93], [-2.91, -6.03, 26.92], [-4.36, -4.53, 24.91], [-4.36, -7.53, 24.92], [-5.82, -6.03, 24.93], [-5.81, -6.06, 22.91], [-2.91, -6.03, 22.8], [-4.36, -4.51, 20.51], [-4.38, -7.46, 20.47], [-5.81, -5.92, 21.06]], "relaxed_positions_A": [[-5.81, -8.98, 7.47], [-4.36, -2.97, 7.82], [-4.36, -6.0, 7.83], [-5.81, -4.48, 7.73], [-5.81, -1.59, 8.66], [-5.81, -7.39, 8.67], [-5.81, -4.5, 10.1], [-4.36, -7.5, 10.27], [-4.36, -1.49, 10.27], [-5.81, -8.99, 10.83], [-5.81, -6.21, 11.21], [-5.81, -2.78, 11.21], [-5.81, -8.99, 12.83], [-4.36, -3.0, 12.83], [-4.36, -6.0, 12.83], [-5.81, -4.5, 13.38], [-5.81, -1.77, 13.85], [-5.81, -7.23, 13.85], [-5.81, -4.5, 15.42], [-4.36, -7.49, 15.43], [-4.36, -1.5, 15.43], [-2.9, -0.0, 15.96], [-5.81, -6.25, 16.43], [-5.81, -2.74, 16.43], [-2.91, -0.0, 18.0], [-4.36, -2.98, 18.02], [-4.36, -6.02, 18.02], [-5.81, -4.48, 18.8], [-5.81, -1.79, 19.02], [-5.81, -7.25, 18.99], [-2.9, -8.98, 7.47], [-1.45, -2.97, 7.82], [-7.26, -6.0, 7.83], [-2.9, -4.48, 7.73], [-2.91, -1.59, 8.66], [-2.9, -7.39, 8.67], [-2.9, -4.5, 10.1], [-7.26, -7.5, 10.27], [-1.45, -1.49, 10.27], [-8.71, -8.99, 10.83], [-2.9, -6.21, 11.21], [-2.9, -2.78, 11.21], [-2.9, -8.99, 12.83], [-1.45, -3.0, 12.83], [-7.26, -6.0, 12.83], [-2.9, -4.5, 13.38], [-2.9, -1.77, 13.85], [-2.9, -7.23, 13.85], [-2.9, -4.5, 15.42], [-7.26, -7.49, 15.43], [-1.45, -1.5, 15.42], [-5.81, -0.0, 15.99], [-2.9, -6.25, 16.43], [-2.9, -2.74, 16.43], [-5.81, -0.0, 18.05], [-1.45, -2.98, 18.02], [-7.26, -6.02, 18.02], [-2.91, -4.51, 18.8], [-2.91, -1.74, 18.99], [-2.91, -7.21, 19.02], [-5.81, -0.01, 30.97], [-2.9, -0.0, 30.89], [-7.26, -7.5, 28.97], [-4.36, -1.5, 28.97], [-5.81, -0.0, 29.0], [-5.81, -0.0, 26.97], [-2.91, -0.0, 26.96], [-7.26, -7.5, 24.88], [-4.36, -1.5, 24.88], [-5.81, -0.0, 24.96], [-5.81, -0.0, 22.9], [-2.91, -0.0, 22.85], [-7.25, -7.47, 20.48], [-4.35, -1.53, 20.48], [-0.0, -0.0, 21.02], [-2.91, -3.0, 30.97], [-5.81, -3.0, 30.89], [-1.45, -1.5, 28.97], [-7.27, -4.5, 28.97], [-2.91, -3.0, 29.0], [-2.91, -3.0, 26.97], [-5.81, -3.0, 26.96], [-1.45, -1.5, 24.88], [-7.26, -4.5, 24.88], [-2.91, -3.0, 24.99], [-2.91, -2.98, 22.94], [-5.81, -3.0, 22.85], [-1.47, -1.53, 20.48], [-7.26, -4.5, 20.52], [-2.9, -3.05, 21.08], [-5.81, -6.0, 30.97], [-2.9, -6.0, 30.89], [-4.36, -4.5, 28.97], [-4.36, -7.5, 28.97], [-5.81, -6.0, 29.0], [-5.81, -6.0, 26.97], [-2.91, -6.0, 26.96], [-4.36, -4.5, 24.88], [-4.35, -7.5, 24.88], [-5.81, -6.0, 24.99], [-5.81, -6.02, 22.94], [-2.9, -5.99, 22.85], [-4.36, -4.5, 20.52], [-4.37, -7.47, 20.48], [-5.81, -5.94, 21.08]], "largest_force_eV_per_A": 0.01}, "notes_on_the_results": {"warnings": ["Alone, the slab of TaN has rearranged, moving an atom of Ta by 1.5 Å. Its bare levels are that slab's, and the work is measured against it.", "The method joins the film to the table's slab again only where under 0.5 J/m² of work is left, so this joined cell is the search's own, and may not be the lowest. A lower one would have a higher work, and could have another line-up and dipole.", "The comparison with measurements had each search's own bare slabs and joined cell, so it doesn't test a work that is found this way."], "why_null": "Values of work_of_separation_J_per_m2 that aren't known to be sound are left out."}, "run_times": ["structure search with the learned potential PET-MAD and D3 (105 atoms): 159 s on 16 vCPUs (AMD EPYC).", "r²SCAN+rVV10 relaxation of a slab in our DFT code, 5 runs (45 to 105 atoms): 29 to 300 s each on 16 vCPUs (AMD EPYC, Intel Xeon).", "r²SCAN+rVV10 single point of a slab in our DFT code, 5 runs (45 to 105 atoms): 31 to 219 s each on 16 vCPUs (AMD EPYC).", "r²SCAN+rVV10 single point of the table's slab in our DFT code (60 atoms): 35 s on 16 vCPUs (Intel Xeon)."]}